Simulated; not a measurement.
{"formula": "LaIr4Ge2", "space_group": "P4_2/mnm", "property": "electric field gradients and quadrupole couplings", "method": {"name": "r²SCAN", "program": "dft", "known_error": "These runs use's own PAW data, which differ from the ground state's."}, "notes": ["The gradients are for atoms at rest. Vzz is the tensor's principal value of largest size. A coupling is the size of eQVzz/h, for the isotope's tabulated quadrupole moment Q (Stone, IAEA, INDC(NDS)-0833, 2021).", "Spin–orbit coupling is left out, which can move the gradients at and beside Ir. In our tests it moved some heavy elements' by next to nothing, and Bi's in Bi₂Se₃ by over half."], "caution": "Some of these results are doubtful; see the notes after them.", "values": {"sites": {"La": {"Vzz_1e21_V_per_m2": -7.62, "asymmetry": 0.09, "isotope": "139La", "quadrupole_coupling_size_MHz": 38.0, "highest_NQR_line_MHz": 8.13}, "Ir": {"Vzz_1e21_V_per_m2": -9.95, "asymmetry": 0.09, "Vzz_axis": "at right angles to c (towards a neighbouring Ir)", "isotope": "191Ir", "quadrupole_coupling_size_MHz": 196, "highest_NQR_line_MHz": 98.3}, "Ge": {"Vzz_1e21_V_per_m2": 5.31, "asymmetry": 0.04, "isotope": "73Ge", "quadrupole_coupling_size_MHz": 25.2, "highest_NQR_line_MHz": 4.2}}}, "structure": {"cell": {"a": 7.795, "c": 3.927}, "sites": [["La", "2a", 0, 0, 0], ["Ir", "8i", 0.1544, 0.577, 0], ["Ge", "4f", 0.2734, 0.2734, 0]], "relaxed_in": "r²SCAN", "starting_structure": "a calculated one from the Alexandria database"}, "ground_state": {"method": "r²SCAN", "program": "dft", "energy_above_hull_meV_per_atom": 40, "magnetic_order": "none"}, "notes_on_the_results": {"notes": ["Among the atoms of Ir, Vzz lies along 4 different directions.", "By Löwdin's projections in the DFT code, Ir's d orbitals hold 7.98 electrons, and dxy + dx²−y² − (dxz + dyz)/2 − dz² is 0.00, with z along the axis of Vzz. These counts move charge from anions to cations, so they compare only between sites with like neighbours, and to about 0.03 electron. A positive imbalance makes Vzz more positive, but uneven p orbitals, which aren't counted, often outweigh it.", "The gradient at Ir is less sure than the known error says.", "At La and Ge, a coarser mesh of k-points may change the gradient by up to a quarter, or by 0.04 × 10²¹ V/m² where it is small."]}, "run_times": {"this_property": ["r²SCAN single point with electric field gradients (14 atoms, 784 k-points): 94 s on 4 vCPUs (Intel Xeon).", "r²SCAN single point with electric field gradients on a coarser k-mesh as a check (14 atoms, 400 k-points): 34 s on 4 vCPUs (Intel Xeon).", "r²SCAN single point (14 atoms, 400 k-points): 63 s on 4 vCPUs (Intel Xeon).", "Together these used 13 vCPU-minutes."]}}